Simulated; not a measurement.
{"formula": "Na4CdZnSi4O12", "space_group": "C2", "property": "band gap", "method": {"name": "HSE06, without phonons or spin–orbit coupling, but for the values that name the coupling", "program": "dft", "known_error": "In our tests on crystals other than halides to which it gave 4 to 6 eV, HSE06 missed 14 measured band gaps by 0.4 eV on average, nearly always too narrow, and 28 edges of absorption by as much, either way."}, "notes": ["Coordinates of k are in the reciprocal axes of the conventional cell."], "structure": {"cell": {"a": 7.101, "b": 7.519, "c": 11.408, "beta": 107.4}, "sites": [["Na", "4c", 0.1496, 0, 0.3537], ["Na", "4c", 0.1865, 0.7342, 0.8355], ["Cd", "2a", 0, 0.9658, 0], ["Zn", "2b", 0, 0.7149, 0.5], ["Si", "4c", 0.1296, 0.4409, 0.3346], ["Si", "4c", 0.2072, 0.2, 0.8268], ["O", "4c", 0.0199, 0.2721, 0.2457], ["O", "4c", 0.0308, 0.5837, 0.6522], ["O", "4c", 0.1287, 0.8447, 0.1781], ["O", "4c", 0.2254, 0.0224, 0.7435], ["O", "4c", 0.2184, 0.144, 0.964], ["O", "4c", 0.2342, 0.8622, 0.538]], "relaxed_in": "r²SCAN", "starting_structure": "a calculated one from the Materials Project"}, "values": {"band_gap_eV": 5.24, "gap_type": "indirect", "valence_top_at": "zone-boundary point k = (0, 1, 0.5)", "conduction_bottom_at": "Γ", "least_direct_gap_eV": 5.4, "least_direct_gap_at": "Γ", "band_gap_with_spin_orbit_eV": 5.23}, "ground_state": {"method": "r²SCAN", "program": "dft", "energy_above_hull_meV_per_atom": 15, "band_gap_eV": 4.11, "magnetic_order": "none"}, "notes_on_the_results": {"notes": ["The gap with spin–orbit coupling is HSE06's, less the 0.01 eV that the coupling takes from the gap in r²SCAN on this structure."]}, "run_times": {"this_property": ["HSE06 single point with band energies (22 atoms, 30 k-points, bands at 4 k-points): 22 s on 16 vCPUs (AMD EPYC).", "r²SCAN+SOC single point with band energies (22 atoms, 45 k-points, with a search for the band edges over many further k-points): 84 s on 16 vCPUs (Intel Xeon).", "Together these used 28 vCPU-minutes.", "Of these, the runs added for a study of the band edges with spin–orbit coupling (methods run: r²SCAN+SOC) used 22 vCPU-minutes.", "A calculation may also rest on runs that weren't added for it."]}}